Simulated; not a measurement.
{"formula": "FeSb3", "space_group": "Im-3", "property": "Mössbauer parameters", "of": {"nucleus": "121Sb"}, "method": {"name": "r²SCAN", "program": "dft", "known_error": "In our tests its isomer shifts missed 16 measured ones by 0.5 mm/s on average, and its quadrupole couplings missed 83 measured ones of various elements, three of them Sb's, by 10% in the median."}, "notes": ["The parameters are for atoms at rest. Velocities are for the γ ray of 37.13 keV. The coupling is eQVzz, for the ground level's tabulated quadrupole moment Q of −543 mb (Stone, IAEA, INDC(NDS)-0833, 2021).", "The hyperfine field rests on the calculated magnetic order, leaves out its orbital and dipolar parts, and isn't given as a value. At Sb in Pd₂MnSb it was 15% too large (Phys. Rev. C 13, OSTI 7362589).", "The isomer shift is against InSb, from the density at the nucleus by a straight line that is fitted to the measured shifts of 16 sites. In our tests that line put InSb itself at +0.47 mm/s, and not at zero. How well it ranks similar crystals hasn't been tested.", "Spin–orbit coupling is left out, which can move the gradients at and beside Sb. In our tests it moved some heavy elements' by next to nothing, and Bi's in Bi₂Se₃ by over half.", "The gradients are those of the magnetic state, whose order, uneven filling of the orbitals or slight distortion can give a site a gradient or an asymmetry that the structure's symmetry forbids.", "The remaining notes are on the crystal's structure and ground state.", "r²SCAN puts the magnetic metals Cr, Fe and Co too low in energy beside many of their compounds, so one that has been made can seem unstable, most of all where that element is among its competing phases.", "r²SCAN can give a metal moments that are too large, or that the real one lacks, and can choose the wrong order."], "caution": "The crystal's structure or ground state is in some doubt; see the notes after the results.", "values": {"sites": {"Sb": {"isomer_shift_mm_per_s": -0.73, "quadrupole_coupling_mm_per_s": 8.15, "Vzz_1e21_V_per_m2": -18.6, "asymmetry": 0.66, "Vzz_axis": "along ⟨100⟩", "contact_hyperfine_field_T": null}}}, "structure": {"cell": {"a": 9.2}, "sites": [["Fe", "8c", 0.25, 0.25, 0.25], ["Sb", "24g", 0, 0.1575, 0.338]], "relaxed_in": "r²SCAN", "starting_structure": "a calculated one from the Materials Project"}, "ground_state": {"method": "r²SCAN", "program": "dft", "energy_above_hull_meV_per_atom": 49, "magnetic_order": "antiferromagnetic"}, "notes_on_the_results": {"notes": ["At Sb the calculation gives a contact hyperfine field of zero.", "By Löwdin's projections, Sb's valence shell holds 1.72 s and 3.34 p electrons, of which the p orbital along the axis of Vzz holds 1.23 electrons, and the two across it 1.06 each on average. These counts move charge from anions to cations, so they compare only between sites with like neighbours, and to about 0.03 electron. In our tests an imbalance of under 0.2 electron followed the gradient poorly. In a few test crystals an s electron was worth about −19 mm/s of shift, and a p electron +1.", "The remaining notes are on the crystal's structure and ground state.", "The ground state's bands, in r²SCAN, touch or overlap only slightly, and that functional can close a real gap."]}, "run_times": {"this_property": ["r²SCAN single point with electric field gradients, 2 runs (32 atoms, spin-polarised): 36 s (128 k-points) and 39 s (5×5×5 k-mesh) on 16 vCPUs (AMD EPYC).", "r²SCAN single point (32 atoms, 128 k-points, spin-polarised): 59 s on 16 vCPUs (AMD EPYC).", "Together these used 36 vCPU-minutes."]}}